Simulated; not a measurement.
{"formula": "Mn2AlO6", "space_group": "P-31m", "property": "band gap", "method": {"name": "HSE06, without phonons or spin–orbit coupling", "program": "The DFT code, with its own PAW data", "known_error": "In our tests on 44 magnetic insulators of 3d metals, HSE06 missed the measured gap, mostly an edge of absorption, by 0.7 eV on average, and was usually too wide."}, "notes": ["HSE06 can hold up moments and open a false gap in a compound that is really a metal, as many with one d electron or a mixed valence are.", "The remaining notes are on the crystal's structure and ground state.", "r²SCAN+U can choose the wrong magnetic order, or give one to a crystal that really has none."], "caution": "The crystal's structure or ground state is in some doubt; see the notes after the results.", "structure": {"cell": {"a": 4.767, "c": 4.139}, "sites": [["Mn", "2c", "1/3", "2/3", 0], ["Al", "1b", 0, 0, 0.5], ["O", "6k", 0.3383, 0, 0.2451]], "relaxed_in": "r²SCAN+U (U = 1.7 eV on Mn)", "starting_structure": "a calculated one from the Alexandria database"}, "values": {"band_gap_eV": 0.51, "gap_type": null, "least_direct_gap_eV": null, "sizes_of_the_largest_moments_within_atomic_spheres_μB": {"Mn": 2.69, "O": 0.38}}, "ground_state": {"method": "r²SCAN+U", "program": "dft", "energy_above_hull_meV_per_atom": 111, "band_gap_eV": 0.0, "magnetic_order": "ferromagnetic"}, "notes_on_the_results": {"notes": ["By itself the majority spin has a gap of 0.51 eV, and the minority spin one of 3.39.", "The band edges were sought over the whole zone, but the least direct gap wasn't.", "HSE06's state is the lowest that the DFT code found in a search among other orbitals, spin states and valences, in the ground state's cell and magnetic order.", "It lies 12 meV per atom below the state that HSE06 reaches without a search, which has no gap.", "Atoms of O whose moments are alike in size in r²SCAN+U, at about 0.14 μB, have from 0.02 to 0.38 μB in it.", "Its electrons have less symmetry than the structure, which wasn't relaxed in that state.", "A distortion would probably widen the gap.", "The search can miss a lower state, and doesn't try orders of the charges or orbitals that need a larger cell.", "The gap is from a k-mesh of 252 points, and changes by under 1% on one of 640.", "The structure was relaxed as a metal's, since r²SCAN+U leaves it no gap.", "The remaining notes are on the crystal's structure and ground state.", "The Mn ions lie on a symmetry axis and, by a rough count from the net moment, may have their d level partly filled. Uniform strains that split it led to no clearly lower state, but no run started from a Jahn–Teller distortion that alternates from ion to ion. So r²SCAN+U could have missed a gap that needs such a distortion, or an order of the orbitals or charges.", "The crystal comes out as a metal with its U, which suits insulators: a U favours moments, and an order of charges or orbitals that would open a gap can be missed."]}, "run_times": {"this_property": ["HSE06 single point (9 atoms, 252 k-points, spin-polarised): 77 s on 16 vCPUs (Intel Xeon).", "HSE06 search for a lower state of the electrons (9 atoms, 252 k-points, spin-polarised): 4.3 min on 16 vCPUs (Intel Xeon).", "HSE06 single point with a search for the band edges (9 atoms, 252 k-points, spin-polarised): 53 s on 16 vCPUs (Intel Xeon).", "HSE06 single point with a search for the band edges, on a denser k-mesh (9 atoms, 640 k-points, spin-polarised): 2.9 min on 16 vCPUs (Intel Xeon).", "Together these used 2.5 vCPU-hours."]}}